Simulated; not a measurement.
{"formula": "Na6InSn2", "space_group": "R-3m", "property": "Bader charges", "method": {"name": "r²SCAN, with Bader's analysis of the density", "program": "our DFT code", "known_error": "In our tests on over 100 crystals, our DFT code's and VASP's mean charges of an element differed by 0.01 e in the median, and by about 0.3 e at most, in perchlorates, where our DFT code's match a calculation with all the electrons."}, "notes": ["A Bader charge is not an oxidation state: in a salt it's usually smaller, and in an alloy it also counts how the atoms share the space.", "Our own script averages the atoms' charges, and gives any maximum of the density on a bond between two like atoms of a non-metal or metalloid to those atoms.", "Electrons between the atoms, as in an electride, count as an atom's unless the density has a maximum there.", "The values leave out spin–orbit coupling."], "structure": {"cell": {"a": 5.49, "c": 30.697}, "sites": [["Na", "6c", 0, 0, 0.1935], ["Na", "6c", 0, 0, 0.2964], ["Na", "6c", 0, 0, 0.418], ["In", "3a", 0, 0, 0], ["Sn", "6c", 0, 0, 0.0907]], "relaxed_in": "r²SCAN", "starting_structure": "a calculated one from the Alexandria database"}, "values": {"mean_charges_e": {"Na": 0.76, "In": -0.96, "Sn": -1.81}, "mean_basin_volumes_Å3": {"Na": 12.4, "In": 53.1, "Sn": 69.9}}, "ground_state": {"method": "r²SCAN", "program": "our DFT code", "energy_above_hull_meV_per_atom": 19, "magnetic_order": "none"}, "run_times": {"this_property": ["Our DFT code, r²SCAN single point with Bader charges (9 atoms, 392 k-points): 17 s on 4 vCPUs (Intel Xeon)."]}}